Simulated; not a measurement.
{"formula": "Y3VO6", "space_group": "R-3", "property": "phonon spectrum", "method": {"name": "harmonic phonons by finite displacements in r²SCAN+U", "program": "The DFT code for the forces and phonopy 4.13 for the interpolation, with our own scripts for the force constants and sums", "known_error": "In our tests of r²SCAN on magnetic insulators, mostly with a U, the highest optical frequency at Γ, without any longitudinal shift, was typically 1% from the measured one and at worst 35% (17 crystals), and the entropy, which lacks the spins' part, up to 22% too low (4)."}, "notes": ["The force constants are from frozen waves at 4 distinct wavevectors, on a superlattice that is at least 12 Å across.", "The LO–TO splitting is from Born charges and ε∞ found by perturbation theory with PBEsol+U, on the crystal as relaxed in PBEsol+U, with a U of 2.4 eV on V, so the longitudinal modes and the highest frequency are less sure than the rest.", "The optical frequencies at Γ are without the shift of the longitudinal modes.", "The sums over the modes are given whether or not the crystal survives to each temperature, and leave out anharmonicity, thermal expansion and the spins' part.", "An instability between the calculated wavevectors could be missed, as could a weak one to a uniform strain.", "The Debye temperature is that of a Debye spectrum with the same mean frequency, and can lie far from the usual one, which rests on the sound waves.", "The dispersion's lines are in the reciprocal axes of the conventional cell, and run from Γ up to the wave that doubles the primitive cell. A point with * is interpolated, which is least sure for the lowest branches, and can make a real mode imaginary. At ζ = 0 the longitudinal modes have their shift for that direction.", "Wavevectors q are in the reciprocal axes of the conventional cell.", "The remaining notes are on the crystal's structure and ground state.", "In our tests on oxides, the gap in r²SCAN with a U missed measured ones by 0.5 eV on average, and was about as often too wide as too narrow.", "r²SCAN+U can choose the wrong magnetic order, or give one to a crystal that really has none."], "caution": "The crystal's structure or ground state is in some doubt; see the notes after the results.", "values": {"has_imaginary_modes": false, "highest_frequency_cm-1": 653, "optical_frequencies_at_gamma_cm-1": [109, 109, 128, 147, 167, 167, 180, 180, 180, 193, 196, 196, 210, 210, 237, 247, 251, 251, 273, 273, 280, 281, 281, 299, 299, 315, 316, 316, 342, 349, 349, 375, 375, 380, 386, 386, 386, 392, 394, 412, 413, 422, 422, 431, 431, 466, 471, 471, 476, 476, 535, 565, 565, 575, 575, 609, 634], "highest_longitudinal_frequency_at_gamma_cm-1": 637, "frequencies_at_zone_boundary_cm-1": {"q = (1/2, 0, 1/2)": [77, 83, 86, 102, 127, 142, 146, 146, 162, 166, 170, 178, 179, 186, 201, 206, 215, 230, 235, 245, 255, 256, 276, 276, 280, 283, 288, 303, 307, 315, 342, 344, 351, 356, 357, 371, 375, 382, 389, 392, 399, 403, 418, 423, 427, 439, 446, 447, 459, 467, 482, 488, 529, 548, 566, 570, 602, 603, 639, 645], "q = (0, 0, 3/2)": [92, 92, 108, 108, 128, 129, 129, 150, 158, 170, 170, 179, 184, 184, 201, 201, 215, 249, 252, 252, 254, 254, 259, 271, 271, 276, 292, 292, 301, 315, 315, 318, 318, 341, 341, 351, 358, 362, 387, 387, 398, 398, 400, 433, 435, 435, 446, 469, 469, 480, 496, 496, 529, 561, 588, 588, 593, 593, 639, 653], "q = (0, 1/2, 1)": [94, 98, 112, 117, 120, 123, 133, 134, 156, 160, 179, 183, 190, 197, 206, 209, 214, 220, 242, 242, 251, 253, 255, 268, 276, 281, 282, 306, 310, 313, 319, 332, 338, 352, 363, 369, 370, 379, 387, 391, 397, 401, 403, 417, 434, 436, 448, 455, 462, 480, 493, 507, 514, 560, 562, 564, 599, 620, 633, 650]}, "dispersion_cm-1": {"(ζ, 0, 0)": {"ζ = 0": [0, 0, 0, 109, 109, 128, 147, 167, 167, 180, 180, 180, 193, 196, 196, 210, 210, 237, 247, 251, 251, 273, 276, 280, 281, 289, 299, 299, 315, 316, 324, 342, 349, 373, 375, 375, 380, 386, 386, 392, 394, 403, 412, 413, 422, 422, 431, 466, 471, 471, 472, 476, 535, 563, 565, 565, 575, 609, 634, 637], "ζ = 3/4*": [87, 93, 98, 112, 123, 127, 144, 148, 159, 165, 176, 178, 186, 189, 200, 202, 209, 222, 239, 246, 255, 262, 271, 273, 276, 282, 290, 294, 304, 314, 320, 335, 342, 344, 356, 363, 366, 379, 386, 395, 397, 406, 410, 418, 431, 437, 444, 457, 467, 469, 488, 499, 528, 562, 566, 583, 585, 609, 638, 650], "ζ = 3/2": [94, 98, 112, 117, 120, 123, 133, 134, 156, 160, 179, 183, 190, 197, 206, 209, 214, 220, 242, 242, 251, 253, 255, 268, 276, 281, 282, 306, 310, 313, 319, 332, 338, 352, 363, 369, 370, 379, 387, 391, 397, 401, 403, 417, 434, 436, 448, 455, 462, 480, 493, 507, 514, 560, 562, 564, 599, 620, 633, 650]}, "(ζ, ζ, 0)": {"ζ = 0": [0, 0, 0, 109, 109, 128, 147, 167, 167, 180, 180, 180, 193, 196, 196, 210, 210, 237, 247, 251, 251, 273, 276, 280, 281, 289, 299, 299, 315, 316, 324, 342, 349, 373, 375, 375, 380, 386, 386, 392, 394, 403, 412, 413, 422, 422, 431, 466, 471, 471, 472, 476, 535, 563, 565, 565, 575, 609, 634, 637], "ζ = 1/3*": [71, 87, 108, 117, 119, 124, 138, 149, 159, 162, 168, 175, 184, 200, 207, 209, 216, 231, 239, 244, 245, 259, 261, 275, 277, 282, 291, 297, 313, 320, 325, 332, 347, 348, 354, 369, 377, 383, 386, 393, 395, 406, 409, 417, 428, 439, 442, 460, 464, 474, 481, 496, 531, 551, 560, 567, 594, 617, 635, 648], "ζ = 1/2": [94, 98, 112, 117, 120, 123, 133, 134, 156, 160, 179, 183, 190, 197, 206, 209, 214, 220, 242, 242, 251, 253, 255, 268, 276, 281, 282, 306, 310, 313, 319, 332, 338, 352, 363, 369, 370, 379, 387, 391, 397, 401, 403, 417, 434, 436, 448, 455, 462, 480, 493, 507, 514, 560, 562, 564, 599, 620, 633, 650]}, "(0, 0, ζ)": {"ζ = 0": [0, 0, 0, 109, 109, 129, 147, 167, 167, 180, 180, 180, 195, 196, 196, 210, 210, 238, 247, 251, 251, 273, 273, 281, 281, 298, 299, 299, 315, 316, 316, 346, 349, 349, 375, 375, 386, 386, 386, 387, 394, 409, 412, 422, 422, 431, 431, 460, 471, 471, 476, 476, 512, 565, 565, 575, 575, 609, 634, 635], "ζ = 3/4*": [68, 68, 121, 121, 125, 133, 145, 145, 156, 164, 164, 171, 191, 191, 191, 207, 207, 235, 236, 236, 267, 270, 270, 276, 276, 285, 291, 291, 303, 317, 317, 346, 346, 361, 361, 363, 369, 379, 396, 396, 400, 406, 406, 414, 436, 436, 437, 459, 463, 463, 489, 489, 524, 573, 573, 584, 589, 589, 637, 648], "ζ = 3/2": [92, 92, 108, 108, 128, 129, 129, 150, 158, 170, 170, 179, 184, 184, 201, 201, 215, 249, 252, 252, 254, 254, 259, 271, 271, 276, 292, 292, 301, 315, 315, 318, 318, 341, 341, 351, 358, 362, 387, 387, 398, 398, 400, 433, 435, 435, 446, 469, 469, 480, 496, 496, 529, 561, 588, 588, 593, 593, 639, 653]}}, "density_of_states": {"bin_width_cm-1": 40, "percent_of_modes": [0, 2, 5, 8, 9, 7, 10, 9, 8, 10, 8, 7, 3, 3, 5, 4, 2]}, "mean_frequency_cm-1": 329, "mean_frequency_by_element_cm-1": {"Y": 199, "V": 287, "O": 401}, "debye_temperature_of_the_mean_frequency_K": 631, "widest_gap_cm-1": 12, "branch_groups": [{"branches": 58, "range_cm-1": [0, 620], "kinetic_energy_percent": {"O": 59, "Y": 31, "V": 10}}, {"branches": 2, "range_cm-1": [632, 653], "kinetic_energy_percent": {"O": 93}}], "zero_point_energy_meV_per_atom": 61.2, "vibrational_free_energy_meV_per_atom": {"50 K": 61, "100 K": 60, "200 K": 52, "298 K": 35, "600 K": -51, "1000 K": -223}, "vibrational_entropy_J_per_K_mol_atoms": {"50 K": 0.9, "100 K": 4.0, "200 K": 12.1, "298 K": 19.3, "600 K": 34.7, "1000 K": 47.0}, "isochoric_heat_capacity_J_per_K_mol_atoms": {"50 K": 2.2, "100 K": 7.6, "200 K": 15.9, "298 K": 19.9, "600 K": 23.5, "1000 K": 24.4}, "isochoric_specific_heat_at_298_K_J_per_g_K": 0.481, "mean_on_site_force_constant_N_per_m": {"Y": 255, "V": 284, "O": 168}, "rms_displacement_along_one_axis_at_298_K_Å": {"Y": 0.066, "V": 0.063, "O": 0.08}, "rms_displacement_along_one_axis_at_0_K_Å": {"Y": 0.034, "V": 0.038, "O": 0.056}, "rms_displacement_by_axis_at_298_K_Å": {"Y": {"c": 0.07, "perpendicular to c": 0.063}, "V": {"c": 0.067, "perpendicular to c": 0.061}, "O": {"c": 0.083, "perpendicular to c": 0.078}}}, "structure": {"cell": {"a": 9.382, "c": 10.703}, "sites": [["Y", "18f", 0.0426, 0.2679, 0.2019], ["V", "3a", 0, 0, 0], ["V", "3b", 0, 0, 0.5], ["O", "18f", 0.0278, 0.1847, 0.8849], ["O", "18f", 0.028, 0.2038, 0.4027]], "relaxed_in": "r²SCAN+U (U = 1 eV on V)", "starting_structure": "a calculated one from the Alexandria database"}, "ground_state": {"method": "r²SCAN+U", "program": "dft", "energy_above_hull_meV_per_atom": 22, "magnetic_order": "ferromagnetic", "kind_of_order_is_decided_in_this_method": false}, "notes_on_the_results": {"notes": ["The zone's boundary is listed only where a wave doubles the cell. The softest mode there has 72% of its kinetic energy on Y and 18% on O.", "The forces are those of its calculated ferromagnetic order at 0 K.", "The remaining notes are on the crystal's structure and ground state.", "The magnetic order is undecided, since the lowest states are too close to rank with confidence."]}, "run_times": {"this_property": ["r²SCAN+U single point, 96 runs (spin-polarised): from 14 s (20 atoms, 128 k-points) to 4.8 min (40 atoms, 64 k-points) on 16 vCPUs (AMD EPYC), summing to 4.0 h.", "PBEsol+U single point, 4 runs (20 atoms, spin-polarised): from 8 s (3×3×3 k-mesh, light settings) to 16 s (54 k-points) on 4 vCPUs (AMD EPYC), summing to 48 s.", "PBEsol+U single point (20 atoms, 160 k-points, spin-polarised): 11 s on 16 vCPUs (AMD EPYC).", "PBEsol+U search for the lowest filling of the orbitals, 2 runs (20 atoms, 3×3×3 k-mesh, spin-polarised, light settings): 8 s to 1.9 min each on 4 vCPUs (AMD EPYC).", "PBEsol+U relaxation (20 atoms, 54 k-points, spin-polarised, 5 steps): 16 s on 16 vCPUs (AMD EPYC).", "PBEsol+U single point with band energies, 2 runs (20 atoms, 160 k-points, spin-polarised): 18 s (bands at 56 k-points) and 20 s (bands at 60 k-points) on 16 vCPUs (AMD EPYC).", "PBEsol+U DFPT permittivity and Born charges with their ground state (20 atoms, 54 k-points, spin-polarised): 2.2 min on 16 vCPUs (AMD EPYC).", "phonopy, phonon spectrum and thermal properties from given force constants (20 atoms): 6 s on 4 vCPUs (Intel Xeon).", "phonopy, phonon density of states from given force constants (20 atoms): 3 s on 4 vCPUs (Intel Xeon).", "phonopy, phonon dispersion from given force constants (20 atoms): 2 s on 4 vCPUs (Intel Xeon).", "Together these used 65 vCPU-hours."]}}